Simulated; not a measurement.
{"formula": "Pb3Mg3(TeO6)(PO4)2", "space_group": "P321", "property": "Seebeck coefficient against doping and temperature", "of": {"carriers": "electrons"}, "method": {"name": "Boltzmann equation at a constant relaxation time, on HSE06's bands with spin–orbit coupling, as our own script fitted them to its levels and r²SCAN's", "program": "The DFT code and BoltzTraP2 26.3.1", "known_error": "In our only tests with gaps over 1 eV in r²SCAN, on three oxides and TiCoSb, whose gaps reach 2.2 eV, it fell short of all 14 measured coefficients, typically by a third."}, "notes": ["BoltzTraP2 interpolated the bands from 62 k-points that symmetry leaves distinct, and misses further points near the edges by about 4 meV.", "Each mass is that of one parabolic band with as many electrons and the same conductivity or Seebeck coefficient.", "The values without an axis are for grains of all orientations side by side.", "While one sign of carrier conducts, the coefficient depends on how the relaxation time changes with energy, and not on its length. The second set of values has scattering in proportion to the density of states, which in doped crystals missed measurements by more, nearly always falling short, and sometimes had the wrong sign.", "The highest power factor is sought among the dopings of 10¹⁷ to 10²¹ per cm³ that give the coefficient the carriers' own sign, and leave the Fermi level within 0.5 eV of the gap.", "Doping only moves the Fermi level in the static crystal's bands, which is crude at 10²¹ per cm³. Phonon drag and polarons are left out, and whether the crystal can be so doped or so heated isn't calculated.", "The remaining notes are on the crystal's structure and ground state.", "The gap in r²SCAN is typically 20 to 30% too narrow, by our tests.", "With spin–orbit coupling a gap in r²SCAN is usually too narrow, so it needn't be nearer the real one than the gap without."], "caution": "Some of these results are doubtful; see the notes after them.", "structure": {"cell": {"a": 8.426, "c": 5.217}, "sites": [["Pb", "3e", 0.4026, 0, 0], ["Mg", "3f", 0.7493, 0, 0.5], ["P", "2d", "1/3", "2/3", 0.5472], ["Te", "1a", 0, 0, 0], ["O", "2d", "1/3", "2/3", 0.2542], ["O", "6g", 0.0878, 0.213, 0.2147], ["O", "6g", 0.1954, 0.7199, 0.6576]], "relaxed_in": "r²SCAN", "starting_structure": "a measured one from the Crystallography Open Database"}, "values": {"net_doping_per_cm3": [1e+18, 1e+19, 1e+20, 1e+21], "seebeck_coefficient_microvolt_per_K": {"300 K": [-424, -232, -79, null], "600 K": [-515, -319, -140, -28], "900 K": [-568, -371, -184, -40]}, "seebeck_coefficient_with_scattering_by_density_of_states_microvolt_per_K": {"300 K": [-375, -186, -49, null], "600 K": [-463, -268, -96, 17], "900 K": [-513, -316, -132, 15]}, "seebeck_coefficient_by_axis_microvolt_per_K": {"a": {"300 K": [-424, -232, -79, null], "600 K": [-514, -318, -140, -26], "900 K": [-567, -370, -182, -37]}, "c": {"300 K": [-424, -231, -80, null], "600 K": [-516, -320, -142, -32], "900 K": [-570, -373, -186, -46]}}, "conductivity_over_relaxation_time_1e18_per_ohm_m_s": {"300 K": [0.046, 0.46, 4.4, null], "600 K": [0.044, 0.44, 4.2, 28], "900 K": [0.041, 0.41, 3.9, 25]}, "conductivity_over_relaxation_time_by_axis_1e18_per_ohm_m_s": {"a": {"300 K": [0.045, 0.44, 4.2, null], "600 K": [0.042, 0.42, 4.0, 26], "900 K": [0.04, 0.39, 3.8, 23]}, "c": {"300 K": [0.05, 0.5, 4.7, null], "600 K": [0.048, 0.47, 4.5, 32], "900 K": [0.045, 0.45, 4.3, 29]}}, "fermi_level_above_the_conduction_band_bottom_eV": {"300 K": [-0.06, 0.0, 0.12, null], "600 K": [-0.18, -0.06, 0.1, 0.49], "900 K": [-0.32, -0.14, 0.07, 0.46]}, "conductivity_mass_in_electron_masses": {"300 K": [0.61, 0.61, 0.65, null], "600 K": [0.64, 0.64, 0.67, 1.0], "900 K": [0.68, 0.68, 0.72, 1.1]}, "seebeck_mass_in_electron_masses": {"300 K": [0.58, 0.58, 0.59, null], "600 K": [0.59, 0.59, 0.6, 0.47], "900 K": [0.59, 0.6, 0.6, 0.45]}, "highest_power_factor_over_relaxation_time_1e10_W_per_m_K2_s": {"300 K": 3.1, "600 K": 8.3, "900 K": 14}, "doping_at_that_power_factor_per_cm3": {"300 K": 4e+19, "600 K": 1e+20, "900 K": 2e+20}, "seebeck_coefficient_at_that_power_factor_microvolt_per_K": {"300 K": -135, "600 K": -140, "900 K": -151}, "gap_of_these_bands_eV": 4.48}, "ground_state": {"method": "r²SCAN", "program": "dft", "energy_above_hull_meV_per_atom": 0, "magnetic_order": "none"}, "notes_on_the_results": {"notes": ["The bands are r²SCAN's, corrected by a fit to HSE06's own levels at 36 k-points. Near the edges the fit misses a point that is left out of it by about 4 meV, on average.", "The bands have a gap of 4.48 eV, against a gap of 3.65 eV in r²SCAN with spin–orbit coupling.", "Within 0.3 eV of their bottom, the conduction bands have minima at A (one valley). Valleys with a barrier of under 15 meV between them count as one.", "A null Seebeck coefficient at one doping is where the Fermi level would lie over 0.5 eV beyond the gap, which wasn't calculated."]}, "run_times": {"this_property": ["r²SCAN+SOC single point with band energies, 4 runs (23 atoms, 36 k-points): from 23 s (bands at 6 k-points) to 81 s (bands at 68 k-points) on 16 vCPUs (Intel Xeon), summing to 3.5 min.", "Gaussian-process model of a hybrid's correction to the bands, 3 runs: 1 to 2 s each on 4 vCPUs (AMD EPYC), summing to 4 s.", "HSE06+SOC single point with band energies, 4 runs (23 atoms, 16 k-points, light settings): from 3.9 min to 6.0 min (both of those: bands at 6 k-points) on 32 vCPUs (Intel Xeon), summing to 21 min.", "BoltzTraP2, band interpolation and Boltzmann transport (23 atoms, 28 bands, 62 irreducible k-points): 8 s on 4 vCPUs (AMD EPYC).", "BoltzTraP2, band interpolation and search for valleys (23 atoms, 28 bands, 62 irreducible k-points): 3 s on 4 vCPUs (AMD EPYC).", "Together these used 12 vCPU-hours."]}}